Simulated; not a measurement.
{"formula": "RbCN3O6", "space_group": "P2_1/c", "property": "effective masses", "method": {"name": "r²SCAN without spin–orbit coupling or phonons, as the bare bands' conductivity masses, averaged over each edge's carriers at 300 K", "program": "The DFT code and BoltzTraP2 26.3.1"}, "notes": ["A carrier's mass is the harmonic mean over directions.", "The distance to the next band is the least at one k-point, among the states within 0.1 eV of the edge.", "A density-of-states mass gives the effective density of states at 300 K, and can lie under the conductivity mass where a band isn't parabolic.", "Values are capped at 50 mₑ. A heavier mass is only rough, and the interpolation's noise can make it far too light.", "Coordinates of k are in the reciprocal axes of the conventional cell.", "The remaining notes are on the crystal's structure and ground state.", "The gap in r²SCAN is typically 20 to 30% too narrow, by our tests."], "caution": "Some of these results are doubtful; see the notes after them.", "values": {"electron_mass_mₑ": 20, "electron_masses_by_direction_mₑ": {"along b": 11, "at 11° from a": 23, "at 11° from the normal to the ab plane": "over 50"}, "electron_density_of_states_mass_mₑ": 18, "effective_density_of_conduction_states_at_300_K_per_cm3": 1.9e+21, "conduction_bottom_at": "zone-boundary point k = (0.5, 0, 0)", "distance_to_the_next_conduction_band_eV": 0.0, "hole_mass_mₑ": 36, "hole_masses_by_direction_mₑ": {"along c": 22, "along b": 32, "normal to the bc plane": "over 50"}, "hole_density_of_states_mass_mₑ": 22, "effective_density_of_valence_states_at_300_K_per_cm3": 2.5e+21, "valence_top_at": "Γ", "distance_to_the_next_valence_band_eV": 0.0}, "structure": {"cell": {"a": 7.825, "b": 8.24, "c": 11.076, "beta": 124.46}, "sites": [["Rb", "4e", 0.1175, 0.113, 0.3751], ["C", "4e", 0.4036, 0.6138, 0.6216], ["N", "4e", 0.2735, 0.5312, 0.6533], ["N", "4e", 0.3207, 0.7322, 0.5127], ["N", "4e", 0.3909, 0.0612, 0.8062], ["O", "4e", 0.1295, 0.7493, 0.9357], ["O", "4e", 0.1377, 0.6075, 0.6526], ["O", "4e", 0.2951, 0.0802, 0.8636], ["O", "4e", 0.3103, -0.0035, 0.6845], ["O", "4e", 0.3039, 0.1148, 0.1805], ["O", "4e", 0.4371, 0.6846, 0.9958]], "relaxed_in": "r²SCAN", "starting_structure": "a calculated one from the Materials Cloud three-dimensional crystals database, as copied in the data set Massive Atomic Diversity"}, "ground_state": {"method": "r²SCAN", "program": "dft", "energy_above_hull_meV_per_atom": 472, "magnetic_order": "none"}, "notes_on_the_results": {"notes": ["Electrons, whose edge lies at the zone-boundary point k = (0.5, 0, 0): 10.9 mₑ along b, 23.0 at 11° from a and 53 at 11° from the normal to the ab plane, with a harmonic mean of 19.5. Their density-of-states mass, with all bands and valleys, is 17.9 mₑ. At the edge's own wavevector, the next band lies 0.03 eV higher. Among the states within 0.1 eV of the edge, that vertical distance falls to zero.", "Holes, whose edge lies at Γ: 22.4 mₑ along c, 32.4 along b and 110 normal to the bc plane, with a harmonic mean of 35.6. Their density-of-states mass, with all bands and valleys, is 21.6 mₑ. At the edge's own wavevector, the next band lies 0.12 eV lower. Among the states within 0.1 eV of the edge, that vertical distance falls to zero.", "HSE06 puts the conduction bottom at zone-boundary point k = (0.5, 0, −0.5), so the electrons' masses may differ from these.", "HSE06 puts the valence top at zone-boundary point k = (0.5, 0.5, −0.5), so the holes' masses may differ from these."], "on_the_method": {"known_error": "We have no test on bands as narrow as its electrons' and holes', whose masses depend strongly on the functional, and whose real carriers often hop as small polarons."}}, "run_times": {"this_property": ["r²SCAN single point with band energies, 6 runs (44 atoms, 3×3×3 k-mesh): from 9 s (bands at 1 k-point) to 1.7 min (bands at 320 k-points) on 16 vCPUs (Intel Xeon), summing to 5.2 min.", "BoltzTraP2, band interpolation and Boltzmann transport (44 atoms, 12 bands, 303 irreducible k-points): 5 s on 4 vCPUs (AMD EPYC).", "Together these used 84 vCPU-minutes."]}}